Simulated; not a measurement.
{"formula": "NaAm3Ti2Sb2O14", "space_group": "C2/m", "property": "refractive index and optical absorption", "method": {"name": "r²SCAN by independent particles, moved to HSE06's gap, without excitons, local fields, phonons or spin–orbit coupling", "program": "dft", "known_error": "We have no test on magnets, and in our tests on 54 other crystals with direct gaps over 1.2 eV, it missed the refractive index measured below the gap by 3% on average."}, "notes": ["Spin–orbit coupling, which is left out, splits a partly filled f shell, and may change the gap and this spectrum markedly.", "The onsets share the error of HSE06's gap. We have no test on such magnets, and in our tests on four magnetic dioxides of actinides HSE06 missed the measured gap by 0.3 eV on average.", "Coordinates of k are in the reciprocal axes of the conventional cell.", "The remaining notes are on the crystal's structure and ground state.", "Nearly all the compounds of Am from which the hull is built are copies of like elements' compounds, so a missing competing phase is likelier than usual.", "A partly filled 5f shell has several states in r²SCAN, and a calculation can end in one that is up to 0.1 eV per atom above the lowest, with another gap and another ranking of the magnetic orders. In our tests against measurement, r²SCAN bound trivalent americium too weakly, by about 0.8 eV for each Am atom, and tetravalent by 0.4. So it can make americium divalent where it really isn't.", "The ground state's moments on americium are the spins alone, without the orbital moments that spin–orbit coupling brings. In trivalent americium, the usual kind, the orbital moment cancels the spin, so americium may really have no moment.", "r²SCAN puts the filled 5f levels of americium too high and the empty ones too low, so the real gap may be much wider than r²SCAN's, as it was by 1.5 to 2 eV in our tests of three dioxides.", "With spin–orbit coupling a gap in r²SCAN is usually too narrow, so it needn't be nearer the real one than the gap without.", "r²SCAN can choose the wrong magnetic order, or give one to a crystal that really has none."], "caution": "Some of these results are doubtful; see the notes after them.", "values": {"refractive_index_at_long_wavelengths": 2.19, "electronic_permittivity": 4.79, "refractive_index_at_589_nm": 2.38, "refractive_index_at_589_nm_by_polarisation": {"at 16° from a": 2.18, "along b": 2.45, "at 51° from c": 2.5}, "birefringence_at_long_wavelengths": 0.169, "birefringence_at_589_nm": 0.316, "abbe_number": null, "onset_of_direct_absorption_at_1_per_μm_eV": 2.34, "onset_above_band_gap_eV": 0.17, "onset_of_direct_absorption_at_10_per_μm_eV": 2.53, "direct_absorption_at_589_nm_per_μm": 0, "efficiency_of_an_ideal_solar_cell_0.5_μm_thick_by_direct_absorption_percent": 14.4}, "structure": {"cell": {"a": 12.581, "b": 7.368, "c": 7.26, "beta": 124.8}, "sites": [["Na", "2a", 0, 0, 0], ["Am", "2c", 0, 0, 0.5], ["Am", "4e", 0.25, 0.25, 0], ["Ti", "2b", 0, 0.5, 0], ["Ti", "2d", 0, 0.5, 0.5], ["Sb", "4f", 0.25, 0.25, 0.5], ["O", "4i", 0.1288, 0, 0.872], ["O", "4i", 0.1745, 0, 0.4257], ["O", "4i", 0.4292, 0, 0.1817], ["O", "8j", 0.124, 0.3004, 0.575], ["O", "8j", 0.1282, 0.3086, 0.1803]], "relaxed_in": "r²SCAN", "starting_structure": "a guess, made by putting other elements into another crystal's structure, with its cell estimated from like compounds, by learned potentials and a fit to DFT's volumes"}, "ground_state": {"method": "r²SCAN", "program": "dft", "energy_above_hull_meV_per_atom": 0, "magnetic_order": "ferromagnetic", "kind_of_order_is_decided_in_this_method": false}, "notes_on_the_results": {"notes": ["Every transition is moved up by 1.70 eV, which makes the least direct gap 2.28 eV, as in HSE06. The band gap in HSE06 is 2.17 eV, and without phonons nothing is absorbed between the two.", "The transition across r²SCAN's least direct gap, at the zone-boundary point k = (0, 0, 0.5), is forbidden or nearly so: its Kane energy 2|p|²/m is under 0.01 eV. No transition at that point up to 3.0 eV higher has a mean Kane energy of 1 eV.", "Some polarisation reaches 1 per μm at 2.33 eV, and at 2.52 eV all of them do, a spread of 0.19 eV. The first polarisation lies at 58° from c and the last at 15° from a, 82° apart.", "Up to 9 eV, the mean ε₂, smoothed by 0.1 eV, has peaks of 2.4 at 2.6 eV, 2.3 at 3.6 eV and 5.9 at 6.3 eV.", "The mean index rises by 0.7063 from 656 to 486 nm, for an Abbe number of 2.0, which doesn't count, since the crystal absorbs at or near those wavelengths.", "Sunlight (AM1.5G) offers 11.1 mA/cm² above the band gap of 2.17 eV, of which a film 500 nm thick on a mirror, with no reflection at its front, absorbs 8.4 by direct transitions. With only the radiative loss of a perfect absorber with that gap, a film's efficiency would be 14.4%. That is as uncertain as the absorption near the edge.", "The shift exceeds the gap that it corrects, so the strength of the absorption near the edge is uncertain. Where that absorption is strong, the index is uncertain too, even at long wavelengths. In a magnet one shift for all transitions is crude, and those within an ion's own shell, which colour many such crystals, are missing. With Am, spin–orbit coupling could lower the edge by anything from almost nothing to about 1.2 eV, and no value from this spectrum is corrected for that. If p, d or f levels of Am and Sb form a band edge, spin–orbit coupling mixes them, which can brighten a weak or forbidden transition, though not one that parity forbids, and can shrink the spread between polarisations. r²SCAN misplaces the f levels of Am, so the transitions from or to them are unreliable.", "The remaining notes are on the crystal's structure and ground state.", "The magnetic order is undecided, since the lowest states are too close to rank with confidence.", "The gap depends on the order: in r²SCAN and on the same k-points, another state, with opposed spins and no net moment, has a gap that is 0.13 eV wider."]}, "run_times": {"this_property": ["HSE06 single point with band energies, 2 runs (22 atoms, 3×3×3 k-mesh, bands at 7 k-points, spin-polarised): 8.2 to 10 min each on 16 vCPUs (Intel Xeon).", "PBEsol+U single point, 2 runs (22 atoms, 2×2×2 k-mesh, spin-polarised): 30 to 34 s each on 4 vCPUs (Intel Xeon).", "PBEsol+U search for the lowest filling of the orbitals (22 atoms, 2×2×2 k-mesh, spin-polarised, light settings): 36 s on 4 vCPUs (Intel Xeon).", "r²SCAN single point with independent-particle optics, 2 runs (22 atoms, 144 k-points, spin-polarised): 1.7 min (1 k-point for the optics, 74 empty bands) and 17 min (108 empty bands, k·p interpolation between the k-points) on 16 vCPUs (Intel Xeon).", "Together these used 10 vCPU-hours."]}}